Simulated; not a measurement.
{"formula": "Ce3AlS6", "space_group": "Cmc2_1", "property": "magnetic ground state among collinear orders", "method": {"name": "r²SCAN", "program": "dft", "known_error": "On compounds of Ce, Yb and the actinides in our tests, it told rightly whether a magnet has a net moment or is an antiferromagnet in 29 of 41, and gave moments to 30 of 43 that have no magnetic order. Its competing phases and elements may have used any of our builds. Put on one zero, their energies agreed within 0.13 meV per atom in nine of ten, but about one magnetic run in fifty ended in another state."}, "notes": ["The moments are spins alone, and a site's is that within a sphere whose radius is about 0.4 of its atom's shortest bond.", "A label such as Ce1 counts that element's sites, in the structure's order.", "r²SCAN leaves the 4f electron of trivalent Ce at the Fermi level, which can make an insulator a metal. A partly filled 4f shell has several states in r²SCAN, and a calculation can end in one that is up to 0.1 eV per atom above the lowest.", "Beside the open 4f shell of trivalent Ce, Eu or Yb, the gap in r²SCAN usually opens at the 4f levels, and was 4 to 8 times too narrow in our tests on five oxides.", "The moment on Ce is the spin alone, without the orbital moment, which opposes the spin and is usually larger."], "caution": "Some of these results are doubtful; see the notes after them.", "structure": {"cell": {"a": 11.071, "b": 13.804, "c": 6.659}, "sites": [["Ce", "4a", 0, 0.1038, 0], ["Ce", "8b", 0.1855, 0.398, 0.068], ["Al", "4a", 0, 0.3031, 0.6164], ["S", "4a", 0, 0.2846, 0.2798], ["S", "4a", 0, 0.4565, 0.7438], ["S", "8b", 0.161, 0.0223, 0.2847], ["S", "8b", 0.1598, 0.2374, 0.7765]], "relaxed_in": "r²SCAN", "starting_structure": "a calculated one from the Alexandria database"}, "values": {"magnetic_order": "ferromagnetic", "kind_of_order_is_decided_in_this_method": false, "net_moment_μB_per_formula_unit": 3.0, "magnetisation_T": 0.14, "site_moments_μB": {"Ce1": 0.98, "Ce2": 0.99}, "list_of_orders": [{"order": "parallel spins", "energy_meV_per_magnetic_atom": 0}, {"order": "spins opposed in none of the Ce2–Ce2 pairs at 4.11 Å, none at 4.36 Å, all of the Ce1–Ce2 pairs at 4.57 Å, none at 5.14 Å, all of the Ce2–Ce2 pairs at 5.46 Å and none at 5.99 Å", "energy_meV_per_magnetic_atom": 0.1}, {"order": "spins opposed in none of the Ce2–Ce2 pairs at 4.11 Å, half at 4.36 Å, none of the Ce1–Ce2 pairs at 4.57 Å, half at 5.14 Å, half of the Ce2–Ce2 pairs at 5.46 Å and half at 5.99 Å", "energy_meV_per_magnetic_atom": 0.6}, {"order": "spins opposed in none of the Ce2–Ce2 pairs at 4.11 Å, all at 4.36 Å, half of the Ce1–Ce2 pairs at 4.57 Å, half at 5.14 Å, all of the Ce2–Ce2 pairs at 5.46 Å and all at 5.99 Å", "energy_meV_per_magnetic_atom": 0.8}]}, "ground_state": {"method": "r²SCAN", "program": "dft", "energy_above_hull_meV_per_atom": 0}, "notes_on_the_results": {"notes": ["By their coarse meshes of k-points, the list's energies can be several meV off.", "The lowest orders that were compared lie within 1 meV per magnetic atom of each other, so in this method the crystal would order only below about 10 K, if at all, unless other pairs of spins couple more strongly.", "The magnetic order is undecided, since the lowest states are too close to rank with confidence. One of them has opposed spins and no net moment, and the values are for another. The pairs that S bridges at over 140° are Ce–S–Ce at 5.99 Å (151°).", "This is the lowest state found from 23 collinear starts. The list's distances and energies, per Ce, are from rougher runs with fewer k-points, on the structure relaxed from parallel spins. In the rougher runs, an opposed order at +1.5 meV per Ce has a gap in r²SCAN that is 0.11 eV wider than parallel spins'. The list leaves out further states, from +0.8 up."]}}